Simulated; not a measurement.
{"formula": "Ba5Sr12Ca", "space_group": "Cmmm", "property": "magnetic moments under pressure", "method": {"name": "r²SCAN, from cells of slightly less and more volume with the shape and atoms relaxed, at 0 K", "program": "dft", "known_error": "In our tests of r²SCAN on three strongly magnetic metals, the net moment's fall with pressure was within 12% of the measured one in two of them, but three times too small in YFe₂, and in 29 crystals whose d ln m/d ln V was 1 or more, another meta-GGA found no magnetic order in half, and typically differed by a factor of two in the rest."}, "caution": "The crystal's structure or ground state is in some doubt; see the notes after the results.", "structure": {"cell": {"a": 14.889, "b": 20.613, "c": 6.864}, "sites": [["Ba", "2a", 0, 0, 0], ["Ba", "4i", 0, 0.3334, 0], ["Ba", "4j", 0, 0.1638, 0.5], ["Sr", "4g", 0.3381, 0, 0], ["Sr", "4h", 0.1767, 0, 0.5], ["Sr", "8p", 0.173, 0.1657, 0], ["Sr", "8q", 0.1657, 0.335, 0.5], ["Ca", "2c", 0.5, 0, 0.5]], "relaxed_in": "r²SCAN", "starting_structure": "a calculated one from the Alexandria database"}, "values": {"log_moment_slope_with_log_volume": 0.13, "hydrostatic_bulk_modulus_GPa": 11.1}, "ground_state": {"method": "r²SCAN", "program": "dft", "energy_above_hull_meV_per_atom": 7, "magnetic_order": "antiferromagnetic"}, "notes_on_the_results": {"notes": ["With 2% less and more volume (steps of 0.02 in ln V), and the shape and atoms relaxed, in the same magnetic order, the pressure changes by +0.23 and −0.22 GPa, which is a bulk modulus of 11.1 GPa. Each 1% of volume changes a by 0.32%, b by 0.33% and c by 0.35%.", "The integral of the spin density's size, which is 0.57 μB per atom, changes by −0.28% when squeezed and by +0.22% when stretched, so d ln m/d ln V is 0.13.", "The remaining notes are on the crystal's structure and ground state.", "Only some starts reach its moments, and DFT often gives such a metal moments that the real one lacks, so this one's may not be real.", "In its magnetic order, a distortion strains the crystal by up to 0.2% and shifts atoms by up to 0.03 Å, which is averaged out in the structure that is given."]}, "run_times": {"this_property": ["r²SCAN relaxation in a fixed cell, 9 runs (36 atoms, 48 k-points, spin-polarised): from 6.4 min (1 step) to 20 min (3 steps) on 16 vCPUs (Intel Xeon), summing to 2.1 h."]}}